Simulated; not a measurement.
{"formula": "La2SiP", "space_group": "Cmcm", "property": "orbital make-up of the electronic states", "method": {"name": "r²SCAN+rVV10, with Löwdin's projections of the states", "program": "our DFT code", "known_error": "In our tests on 61 crystals, our DFT code and VASP agreed within 0.05 eV on a centre and 1 point on a share nine times in ten, but another choice of orbitals often changes a share by 10 to 60% of itself, and typically moves a centre by 0.1 eV, or by 0.3 for an early metal's d and 0.7 for a metal's p."}, "notes": ["Our DFT code projects the states on free atoms' orbitals, made orthogonal by Löwdin's method, and our own script averages over energy, so counts and shares are approximate.", "A shell's centre is the mean energy of the middle 80% of its filled states, over all its element's atoms, and its marks are the means around their 10% and 90% points. Its count includes its share of the bonds, so a formally empty shell has one too.", "Energies are from the Fermi level, and states are counted down to −12 eV, or −17 for La 5d, Si 3p and P 3p. A shell may have gaps between its marks, so its centre is a mean and needn't be a level. Weight in a distant band can pull a mark far out, and the centre too.", "Densities of states are of both spins, and are converged to about 5%, except beside narrow peaks and in dips. Those at the Fermi level are averaged over about 0.1 eV, so beside a steep edge they take in its tail.", "The rest of the states lies in shells that aren't named, such as most elements' outer s, or in no orbital, as between the atoms. Most metals' empty p shells aren't projected on, so their neighbours' counts and shares take in part of that weight.", "The d shell of La is wide enough to take in part of the neighbours' states, so its weight in the filled states and at the Fermi level can be too high.", "The f shell of La is empty in the free atom, so its count is mixed in from other states, and its weight in the filled states and at the Fermi level depends much on the projection."], "values": {"filled_shells": {"La 5d": {"electrons_per_atom": 2.1, "centre_eV": null, "lower_mark_eV": null, "upper_mark_eV": -0.3}, "La 4f": {"electrons_per_atom": 0.1, "centre_eV": -1.97, "lower_mark_eV": -5.4, "upper_mark_eV": -0.6}, "Si 3p": {"electrons_per_atom": 2.8, "centre_eV": -2.58, "lower_mark_eV": null, "upper_mark_eV": -1.2}, "P 3p": {"electrons_per_atom": 3.8, "centre_eV": -2.31, "lower_mark_eV": -3.3, "upper_mark_eV": -1.6}}, "states_at_the_fermi_level_per_eV_per_atom": 0.42, "mean_states_per_eV_per_atom_in_ranges_from_the_fermi_level": {"−1.5 to 0 eV": 0.36, "−0.3 to 0 eV": 0.48, "0 to 0.3 eV": 0.43, "0 to 1.5 eV": 0.64}, "shares_at_the_fermi_level_percent": {"La 5d": 78, "Si 3p": 8, "La 4f": 5, "P 3p": 3, "the rest": 6}, "states_at_the_fermi_level_per_eV_per_atom_of_its_element": {"La 5d": 0.66, "La 4f": 0.043, "Si 3p": 0.13, "P 3p": 0.049}}, "structure": {"cell": {"a": 4.413, "b": 24.031, "c": 4.088}, "sites": [["La", "4c", 0, 0.0677, 0.25], ["La", "4c", 0, 0.3107, 0.25], ["Si", "4c", 0, 0.4686, 0.25], ["P", "4c", 0, 0.188, 0.25]], "relaxed_in": "r²SCAN+rVV10", "starting_structure": "a calculated one from the Alexandria database"}, "ground_state": {"method": "r²SCAN+rVV10", "program": "our DFT code", "energy_above_hull_meV_per_atom": 14, "magnetic_order": "none"}, "notes_on_the_results": {"notes": ["Part of La 5d lies far down, among the s bands, which pull its lower mark down to −7.6 eV, and can pull its centre too, which comes out at −2.34 eV, so neither is given as a value.", "Part of Si 3p lies far down, among the s bands, which pull its lower mark down to −6.0 eV, so that isn't given as a value.", "Within 1.5 eV of the Fermi level the density of states, per eV and atom and averaged over about 0.1 eV, is highest (1.05) at +1.10 eV. Within 1.5 eV of the Fermi level it is lowest (0.088) at −0.75 eV."]}, "run_times": {"this_property": ["Our DFT code, r²SCAN+rVV10 single point with density of states (8 atoms, 576 k-points, 3,600-point k-mesh for the density of states): 35 s on 16 vCPUs (AMD EPYC)."]}}